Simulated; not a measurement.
{"formula": "LiMgVF6", "space_group": "P4_2nm", "property": "orbital make-up of the electronic states", "method": {"name": "r²SCAN+U (U = 1 eV on V), with Löwdin's projections of the states", "program": "our DFT code", "known_error": "In our tests on eleven compounds of Cr to Ni, VASP's U, which acts on other orbitals than our DFT code's, gave the d states 1 to 9 points more of the valence edge, in one made the lowest empty state another band's, and moved the d states' centre up by up to 0.4 eV and the anion's p down by up to 0.6 in the five where those were compared, while another choice of orbitals often changes a share by 10 to 60% of itself."}, "notes": ["Our DFT code projects the states on free atoms' orbitals, made orthogonal by Löwdin's method, and our own script averages over energy, so counts and shares are approximate.", "A shell's centre is the mean energy of the middle 80% of its filled states, over all its element's atoms, and its marks are the means around their 10% and 90% points. Its count includes its share of the bonds, so a formally empty shell has one too.", "What a shell has below the lowest energy that is counted, as in the 2s bands of N, O and F, is left out, so its count can be short.", "Energies are from the valence-band top, and states are counted down to −12 eV. A shell may have gaps between its marks, so its centre is a mean and needn't be a level. Weight in a distant band can pull a mark far out, and the centre too.", "The U lowers the filled states of the shell that it acts on and raises the empty ones, so these figures depend on its size.", "The shares of the highest filled and the lowest empty state are means over any states that are degenerate with them. Those within 0.3 eV can differ, since a flatter band nearby can outweigh that state.", "The rest of the states lies in shells that aren't named, such as most elements' outer s, or in no orbital, as between the atoms. Most metals' empty p shells aren't projected on, so their neighbours' counts and shares take in part of that weight.", "The remaining notes are on the crystal's structure and ground state.", "In our tests on five chlorides and bromides, the gap in r²SCAN with a U was up to 1.5 eV too narrow. We have tested no fluoride, whose gap may be several eV too narrow.", "r²SCAN+U can choose the wrong magnetic order, or give one to a crystal that really has none."], "caution": "The crystal's structure or ground state is in some doubt; see the notes after the results.", "values": {"filled_shells": {"V 3d": {"electrons_per_atom": 2.9, "centre_eV": -2.37, "lower_mark_eV": -6.2, "upper_mark_eV": -0.1}, "F 2p": {"electrons_per_atom": 5.7, "centre_eV": -4.76, "lower_mark_eV": -6.2, "upper_mark_eV": -3.6}}, "shares_within_0.3_eV_of_the_valence_band_top_percent": {"V 3d": 81, "F 2p": 17, "the rest": 2}, "shares_within_0.3_eV_of_the_conduction_band_bottom_percent": {"V 3d": 88, "F 2p": 10, "the rest": 1}, "shares_of_the_highest_filled_state_percent": {"V 3d": 78, "F 2p": 21, "the rest": 1}, "shares_of_the_lowest_empty_state_percent": {"V 3d": 88, "F 2p": 10, "the rest": 2}, "other_spins_edge_below_the_valence_band_top_eV": 3.13, "other_spins_edge_above_the_conduction_band_bottom_eV": 1.26, "top_and_bottom_have_opposite_spins": false}, "structure": {"cell": {"a": 4.618, "c": 9.098}, "sites": [["Li", "2a", 0, 0, 0], ["Mg", "2a", 0, 0, 0.3339], ["V", "2a", 0, 0, 0.6683], ["F", "4c", 0.1938, 0.1938, 0.504], ["F", "4c", 0.1984, 0.1984, 0.829], ["F", "4c", 0.2043, 0.2043, 0.1709]], "relaxed_in": "r²SCAN+U (U = 1 eV on V)", "starting_structure": "a calculated one from the Alexandria database"}, "ground_state": {"method": "r²SCAN+U", "program": "our DFT code", "energy_above_hull_meV_per_atom": 0, "magnetic_order": "ferromagnetic", "kind_of_order_is_decided_in_this_method": false}, "notes_on_the_results": {"notes": ["The remaining notes are on the crystal's structure and ground state.", "The magnetic order is undecided, since the lowest states are too close to rank with confidence.", "The electrons with a U may settle in several states, and this is the lowest that a search found in this cell."]}, "run_times": {"this_property": ["Our DFT code, r²SCAN+U single point with density of states (18 atoms, 108 k-points, 864-point k-mesh for the density of states, spin-polarised): 41 s on 16 vCPUs (AMD EPYC)."]}}